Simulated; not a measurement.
{"formula": "CuAlZrS4", "space_group": "Imma", "property": "Seebeck coefficient against doping and temperature", "of": {"carriers": "holes"}, "method": {"name": "Boltzmann equation at a constant relaxation time, on HSE06's bands with spin–orbit coupling, as our own script fitted them to its levels and r²SCAN's", "program": "The DFT code and BoltzTraP2 26.3.1", "known_error": "In our tests on 16 doped crystals with gaps under 1 eV in r²SCAN, it missed 66 measured coefficients by 20 μV/K in the median, and nine in ten by under 70."}, "notes": ["BoltzTraP2 interpolated the bands from 203 k-points that symmetry leaves distinct, and misses further points near the edges by about 1 meV.", "Each mass is that of one parabolic band with as many holes and the same conductivity or Seebeck coefficient. Those are of the holes alone, and count the undoped crystal's own among them.", "The values without an axis are for grains of all orientations side by side.", "While one sign of carrier conducts, the coefficient depends on how the relaxation time changes with energy, and not on its length. The second set of values has scattering in proportion to the density of states, which in doped crystals missed measurements by more, nearly always falling short, and sometimes had the wrong sign.", "The highest power factor is sought among the dopings of 10¹⁷ to 10²¹ per cm³ that give the coefficient the carriers' own sign, and leave the Fermi level within 0.5 eV of the gap.", "Doping only moves the Fermi level in the static crystal's bands, which is crude at 10²¹ per cm³. Phonon drag and polarons are left out, and whether the crystal can be so doped or so heated isn't calculated.", "The remaining notes are on the crystal's structure and ground state.", "r²SCAN puts Cu's and Ag's filled d levels too high, so such a compound's gap is typically 0.6 to 1.1 eV too narrow, and can close."], "caution": "Some of these results are doubtful; see the notes after them.", "structure": {"cell": {"a": 7.148, "b": 7.246, "c": 10.286}, "sites": [["Cu", "4e", 0, 0.25, 0.633], ["Al", "4c", 0.25, 0.25, 0.25], ["Zr", "4a", 0, 0, 0], ["S", "8h", 0, 0.0229, 0.2498], ["S", "8i", 0.2497, 0.25, 0.4929]], "relaxed_in": "r²SCAN", "starting_structure": "a calculated one from the Alexandria database"}, "values": {"net_doping_per_cm3": [1e+18, 1e+19, 1e+20, 1e+21], "seebeck_coefficient_microvolt_per_K": {"300 K": [540, 348, 180, 51], "600 K": [651, 454, 261, 97], "900 K": [493, 503, 310, 131]}, "seebeck_coefficient_with_scattering_by_density_of_states_microvolt_per_K": {"300 K": [408, 223, 104, 28], "600 K": [556, 363, 188, 56], "900 K": [-112, 412, 243, 81]}, "seebeck_coefficient_by_axis_microvolt_per_K": {"a": {"300 K": [562, 367, 184, 42], "600 K": [646, 449, 253, 82], "900 K": [425, 490, 297, 115]}, "b": {"300 K": [534, 342, 181, 60], "600 K": [661, 464, 273, 111], "900 K": [493, 520, 328, 149]}, "c": {"300 K": [520, 331, 175, 54], "600 K": [649, 452, 262, 100], "900 K": [594, 506, 312, 131]}}, "conductivity_over_relaxation_time_1e18_per_ohm_m_s": {"300 K": [0.041, 0.41, 4.1, 36], "600 K": [0.039, 0.39, 3.9, 35], "900 K": [0.047, 0.37, 3.6, 33]}, "conductivity_over_relaxation_time_by_axis_1e18_per_ohm_m_s": {"a": {"300 K": [0.05, 0.5, 5.5, 43], "600 K": [0.05, 0.5, 5.0, 40], "900 K": [0.06, 0.45, 4.4, 36]}, "b": {"300 K": [0.033, 0.33, 3.2, 33], "600 K": [0.032, 0.32, 3.2, 32], "900 K": [0.041, 0.32, 3.2, 31]}, "c": {"300 K": [0.041, 0.4, 3.7, 34], "600 K": [0.036, 0.36, 3.5, 33], "900 K": [0.04, 0.33, 3.3, 30]}}, "undoped_seebeck_coefficient_microvolt_per_K": {"600 K": -212, "900 K": -125}, "undoped_seebeck_coefficient_with_scattering_by_density_of_states_microvolt_per_K": {"600 K": -684, "900 K": -462}, "undoped_seebeck_coefficient_by_axis_microvolt_per_K": {"a": {"600 K": -321, "900 K": -218}, "b": {"600 K": -239, "900 K": -152}, "c": {"600 K": 90, "900 K": 146}}, "undoped_conductivity_over_relaxation_time_1e18_per_ohm_m_s": {"600 K": 0.0011, "900 K": 0.034}, "undoped_conductivity_over_relaxation_time_by_axis_1e18_per_ohm_m_s": {"a": {"600 K": 0.0016, "900 K": 0.051}, "b": {"600 K": 0.0009, "900 K": 0.031}, "c": {"600 K": 0.00067, "900 K": 0.021}}, "undoped_carriers_of_each_sign_per_cm3": {"600 K": 9100000000000000.0, "900 K": 3.3e+17}, "fermi_level_below_the_valence_band_top_eV": {"300 K": [-0.08, -0.02, 0.06, 0.22], "600 K": [-0.24, -0.12, 0.01, 0.21], "900 K": [-0.41, -0.24, -0.05, 0.19]}, "conductivity_mass_in_electron_masses": {"300 K": [0.68, 0.68, 0.69, 0.77], "600 K": [0.71, 0.71, 0.72, 0.8], "900 K": [0.77, 0.77, 0.78, 0.86]}, "seebeck_mass_in_electron_masses": {"300 K": [1.4, 1.5, 1.7, 1.7], "600 K": [1.7, 1.7, 1.7, 1.7], "900 K": [1.7, 1.7, 1.7, 1.7]}, "highest_power_factor_over_relaxation_time_1e10_W_per_m_K2_s": {"300 K": 15, "600 K": 36, "900 K": 58}, "doping_at_that_power_factor_per_cm3": {"300 K": 2e+20, "600 K": 4e+20, "900 K": 7e+20}, "seebeck_coefficient_at_that_power_factor_microvolt_per_K": {"300 K": 132, "600 K": 147, "900 K": 158}, "gap_of_these_bands_eV": 0.86}, "ground_state": {"method": "r²SCAN", "program": "dft", "energy_above_hull_meV_per_atom": 46, "magnetic_order": "none"}, "notes_on_the_results": {"notes": ["The bands are r²SCAN's, corrected by a fit to HSE06's own levels at 36 k-points. Near the edges the fit misses a point that is left out of it by about 7 meV, on average.", "The bands have a gap of 0.86 eV, against a gap of 0.20 eV in r²SCAN with spin–orbit coupling. HSE06 was made self-consistent on a thin k-mesh, which can widen a narrow gap by about 0.05 eV.", "Within 0.3 eV of their top, the valence bands have maxima at Γ (one valley) and at Γ (one valley, shared by 2 bands, 0.06 eV lower).", "The undoped crystal's own electrons and holes change the coefficient by 10 μV/K or more up to 10¹⁸ per cm³ at 900 K, and the second set's often at heavier doping and lower temperature too. Those values hang on the gap, and on giving electrons and holes the same relaxation time.", "The undoped values hang on the gap, and the coefficient above all on the assumption that electrons and holes have the same relaxation time. At 600 K they hold only for a perfect crystal, since a real one's defects can outnumber so few carriers. At 300 K the gap is too wide for the sums to give them."]}, "run_times": {"this_property": ["r²SCAN+SOC single point with band energies, 8 runs (14 atoms, 4×4×4 k-mesh): from 7 s (bands at 4 k-points) to 48 s (bands at 30 k-points) on 16 vCPUs, summing to 3.0 min.", "Gaussian-process model of a hybrid's correction to the bands, 3 runs: 1 to 2 s each on 4 vCPUs (AMD EPYC), summing to 5 s.", "HSE06+SOC single point with band energies, 2 runs (14 atoms, 16 k-points, light settings): 58 s (bands at 12 k-points) and 2.8 min (bands at 18 k-points) on 16 vCPUs.", "BoltzTraP2, band interpolation and Boltzmann transport (14 atoms, 9 bands, 203 irreducible k-points): 10 s on 4 vCPUs (AMD EPYC).", "BoltzTraP2, band interpolation and search for valleys (14 atoms, 9 bands, 203 irreducible k-points): 7 s on 4 vCPUs (AMD EPYC).", "Together these used 1.8 vCPU-hours."]}}